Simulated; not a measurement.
{"formula": "K6SrCl8", "space_group": "Fm-3m", "property": "orbital make-up of the electronic states", "method": {"name": "r²SCAN+rVV10, with Löwdin's projections of the states", "program": "our DFT code", "known_error": "In our tests on 61 crystals, our DFT code and VASP agreed within 0.05 eV on a centre and 1 point on a share nine times in ten, but another choice of orbitals often changes a share by 10 to 60% of itself, and typically moves a centre by 0.1 eV, or by 0.3 for an early metal's d and 0.7 for a metal's p."}, "notes": ["Our DFT code projects the states on free atoms' orbitals, made orthogonal by Löwdin's method, and our own script averages over energy, so counts and shares are approximate.", "A shell's centre is the mean energy of the middle 80% of its filled states, over all its element's atoms, and its marks are the means around their 10% and 90% points. Its count includes its share of the bonds, so a formally empty shell has one too.", "Energies are from the valence-band top, and states are counted down to −17 eV. A shell may have gaps between its marks, so its centre is a mean and needn't be a level. Weight in a distant band can pull a mark far out, and the centre too.", "The shares of the highest filled and the lowest empty state are means over any states that are degenerate with them. Those within 0.3 eV can differ, since a flatter band nearby can outweigh that state.", "The empty d shell of Sr is projected on for the shares, and not for the counts.", "The d shell of Sr is wide enough to take in part of the neighbours' states, so its weight in the filled states can be too high.", "The remaining notes are on the crystal's structure and ground state.", "The gap of a halide in r²SCAN+rVV10 is typically 25 to 35% too narrow, by our tests."], "caution": "Some of these results are doubtful; see the notes after them.", "structure": {"cell": {"a": 12.483}, "sites": [["K", "24d", 0, 0.25, 0.25], ["Sr", "4a", 0, 0, 0], ["Cl", "8c", 0.25, 0.25, 0.25], ["Cl", "24e", 0.2302, 0, 0]], "relaxed_in": "r²SCAN+rVV10", "starting_structure": "a calculated one from the Alexandria database"}, "values": {"filled_shells": {"K 3p": {"electrons_per_atom": 6.0, "centre_eV": -10.77, "lower_mark_eV": -10.9, "upper_mark_eV": -10.7}, "Cl 3p": {"electrons_per_atom": 5.8, "centre_eV": -0.46, "lower_mark_eV": -0.9, "upper_mark_eV": -0.1}}, "shares_within_0.3_eV_of_the_valence_band_top_percent": {"Cl 3p": 98, "the rest": 2}, "shares_within_0.3_eV_of_the_conduction_band_bottom_percent": {"Cl 3p": 2, "the rest": 98}, "shares_of_the_highest_filled_state_percent": {"Cl 3p": 99, "the rest": 1}, "shares_of_the_lowest_empty_state_percent": {"the rest": 100}}, "ground_state": {"method": "r²SCAN+rVV10", "program": "our DFT code", "energy_above_hull_meV_per_atom": 23, "magnetic_order": "none"}, "notes_on_the_results": {"notes": ["The highest energy at which K 3p holds most of the states is −10.51 eV, and the next band begins 9.25 eV above that.", "The rest of the states lies in shells that aren't named, such as most elements' outer s, or in no orbital, as between the atoms. At the conduction-band bottom it is so large that the named shells are a poor description. Most metals' empty p shells aren't projected on, so their neighbours' counts and shares take in part of that weight."]}, "run_times": {"this_property": ["Our DFT code, r²SCAN+rVV10 single point with density of states, 2 runs (15 atoms, 4×4×4 k-mesh, 8×8×8 k-mesh for the density of states): 9 s each on 16 vCPUs (AMD EPYC).", "Of these, the runs added for the analysis of the shells (methods run: r²SCAN+rVV10) used 2.4 vCPU-minutes.", "Of these, the runs added for the analysis of the band edges (methods run: r²SCAN+rVV10) used 2.4 vCPU-minutes.", "A calculation may also rest on runs that weren't added for it."]}}